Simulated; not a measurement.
{"material": "amorphous Y₃₅Si₃₀B₂₇Al₈ oxide", "nominal_atomic_percent": {"Al": 3.02, "B": 10.19, "O": 62.26, "Si": 11.32, "Y": 13.21}, "how_its_cells_were_made": "The learned potential PET-MAD-S 1.6 cooled 6 melts of about 98 atoms (starting temperature 3900 to 4400 K) at 110 to 120 K/ps, with its pressure corrected to DFT's, to 45% of their starting temperature, and then to 300 K in a few ps. VASP, in r²SCAN+rVV10 without spin, then relaxed each glass's atoms and volume at 0 K. Springs kept the hot anions from pairing. So fast a quench leaves more disorder than a real glass has, and the composition may really crystallise or unmix.", "cell": "Number 3 of 6. One cell's values scatter about the glass's.", "atoms_in_the_cell": {"Al": 3, "B": 10, "O": 61, "Si": 11, "Y": 13}, "structure": {"method": "A learned potential's quench, last relaxed in r²SCAN+rVV10 by our DFT code.", "cubic_cell_side_angstrom": 10.732, "positions_angstrom": {"Al": [[3.09, 9.61, 3.85], [4.74, 5.49, 2.19], [1.51, 2.92, 10.4]], "B": [[0.55, 3.08, 4.16], [10.47, 1.42, 7.93], [7.45, 2.69, 8.7], [4.36, 1.63, 5.02], [5.41, 1.31, 0.75], [0.14, 8.44, 7.4], [5.89, 3.0, 2.48], [5.33, 10.55, 3.59], [2.68, 0.67, 9.09], [8.99, 7.85, 0.7]], "O": [[6.28, 6.44, 1.74], [1.61, 1.53, 9.28], [4.91, 4.81, 7.01], [7.16, 7.38, 4.08], [8.46, 8.04, 1.97], [5.44, 1.57, 5.85], [4.72, 9.5, 2.96], [3.12, 6.3, 2.35], [9.56, 5.3, 8.2], [4.27, 8.8, 7.9], [4.05, 1.41, 0.88], [9.7, 8.87, 0.18], [2.51, 3.9, 0.79], [6.27, 2.15, 1.41], [2.39, 4.68, 6.5], [10.32, 9.31, 4.31], [2.68, 10.22, 9.75], [0.52, 6.64, 2.08], [2.04, 6.19, 10.63], [2.63, 3.84, 9.15], [0.3, 6.69, 5.1], [7.28, 8.92, 9.46], [8.43, 3.22, 9.53], [8.8, 6.62, 0.1], [4.94, 5.88, 4.06], [8.21, 1.57, 5.31], [0.44, 1.75, 3.6], [6.98, 1.47, 8.95], [4.59, 5.3, 0.26], [3.58, 6.08, 8.78], [7.06, 5.37, 5.77], [0.02, 3.98, 10.25], [2.21, 10.57, 2.65], [0.45, 7.85, 8.56], [1.07, 8.86, 6.45], [7.07, 3.46, 7.6], [0.93, 1.99, 1.11], [6.55, 10.6, 4.12], [3.25, 6.96, 6.34], [4.46, 0.94, 3.77], [6.85, 6.07, 8.39], [1.95, 8.45, 0.99], [5.66, 7.6, 6.06], [6.69, 3.11, 3.53], [3.81, 9.5, 5.43], [3.19, 2.22, 5.21], [9.59, 0.6, 8.55], [1.49, 3.89, 3.53], [7.11, 10.44, 6.7], [8.5, 5.49, 2.89], [10.53, 2.82, 7.99], [4.68, 3.69, 2.44], [9.54, 8.62, 7.06], [10.5, 3.49, 5.14], [1.94, 8.26, 3.97], [3.65, 1.03, 8.19], [9.47, 3.12, 2.29], [5.88, 0.16, 0.13], [9.65, 0.45, 1.66], [0.48, 0.96, 6.85], [4.37, 8.22, 10.58]], "Si": [[6.82, 0.76, 5.5], [3.5, 5.55, 7.25], [9.79, 3.93, 8.93], [3.14, 4.92, 10.3], [6.11, 6.52, 4.95], [1.95, 6.88, 1.38], [7.6, 6.8, 2.65], [4.23, 8.3, 6.39], [6.51, 4.94, 7.29], [0.62, 8.23, 4.97], [10.39, 1.81, 2.11]], "Y": [[0.23, 9.41, 2.14], [2.56, 8.07, 9.28], [5.94, 6.97, 10.25], [2.14, 5.79, 4.48], [10.0, 5.02, 1.35], [2.78, 2.3, 2.51], [5.64, 10.49, 8.46], [8.33, 10.72, 10.32], [8.44, 3.74, 4.46], [2.16, 2.57, 7.2], [9.5, 10.58, 6.05], [8.85, 7.28, 8.63], [3.74, 9.93, 0.93]]}}, "density": {"method": "The volume that VASP's r²SCAN+rVV10 gave after the learned potential's quench.", "known_error": "It was 4% from the measured density (root mean square) in 45 oxide glasses and dense films.", "g_per_cm3": 3.53}, "thermal_conductivity": {"method": "Calculated by the harmonic theory of Allen and Feldman, in r²SCAN+rVV10 without spin, by our plane-wave PAW DFT code. That relaxed the cell's atoms again at its volume, to 0.003 eV/Å, and found its force constants by perturbation theory, at 500 eV and Γ. They were interpolated to 4×4×4 wavevectors, with the long-ranged forces of the Born charges. A mode's diffusivity sums its couplings to the others by the heat flux, and we gave that sum's delta function a Gaussian's standard deviation of 1.4 meV, which is four spacings of the lower half of the modes. The modes have Bose–Einstein statistics, and the structure is frozen at every temperature. Anharmonicity, the long free paths of sound waves, any electrons' heat and a film's interfaces are left out.", "known_error": "It usually reads low, and it failed its check on films. For about 55 bulk oxide glasses at room temperature, it gave a median 0.8 of the measured value, and 0.65 to 1.1 for eight in ten. About a quarter of those were measured as diffusivities, which we multiplied by our own heat capacities. For 19 oxide and nitride films the median was 0.8 too, but that range was 0.5 to 1.6, and it predicted the changes between one laboratory's films no better than assuming none. In–Zn and In–Ga–Zn oxides read 0.45 to 0.75, and no oxide of Hf or Zr could be checked. Other temperatures are nearly unchecked, and the cold values can be much lower still, as Si₃N₄'s was at 100 K.", "cautions": ["Some of these results are doubtful; see the notes after them."], "at_300_k_w_per_m_k": 0.668, "along_x_y_and_z_at_300_k_w_per_m_k": [0.617, 0.668, 0.72], "by_temperature_w_per_m_k": {"100 K": 0.383, "150 K": 0.501, "200 K": 0.578, "250 K": 0.63, "300 K": 0.668, "400 K": 0.717, "500 K": 0.747, "600 K": 0.766}, "notes_on_the_results": {"cautions": ["In this cell, some interpolated modes away from Γ are imaginary, and are left out."]}}, "dielectric_response": {"method": "Perturbation theory in r²SCAN+rVV10 by our DFT code, on a shifted 2×2×2 mesh, with the ions' part from the harmonic modes at Γ. One soft mode can dominate that part in a cell.", "known_error": "These weren't themselves checked against measurements. In 356 oxide cells both constants were a median 2% above those of a method in VASP, whose static constant erred by about 25% against measured oxides. That one was 1.6 to 1.8 times too high for five of nine films with much La or Zr, and only 0.4 to 0.6 of the four highest measured constants, those of Nb₂O₅, SrTa₂O₆, LaLuO₃ and a bismuth borate.", "electronic_dielectric_constant": 2.9, "static_dielectric_constant": 10.6, "mean_born_charges_e": {"Al": 2.81, "B": 2.12, "O": -1.85, "Si": 3.19, "Y": 3.7}}, "run_times": ["r²SCAN+rVV10 relaxation, perturbation theory with a field and Allen–Feldman sums in our DFT code (98 atoms): 376 s on 16 vCPUs (AMD EPYC)."]}